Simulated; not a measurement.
{"formula": "Ag3Cd2RuO6", "space_group": "C2/m", "property": "orbital make-up of the electronic states", "method": {"name": "r²SCAN, with Löwdin's projections of the states", "program": "our DFT code", "known_error": "In our tests on 61 crystals, our DFT code and VASP agreed within 0.05 eV on a centre and 1 point on a share nine times in ten, but another choice of orbitals often changes a share by 10 to 60% of itself, and typically moves a centre by 0.1 eV, or by 0.3 for an early metal's d and 0.7 for a metal's p."}, "notes": ["Our DFT code projects the states on free atoms' orbitals, made orthogonal by Löwdin's method, and our own script averages over energy, so counts and shares are approximate.", "A shell's centre is the mean energy of the middle 80% of its filled states, over all its element's atoms, and its marks are the means around their 10% and 90% points. Its count includes its share of the bonds, so a formally empty shell has one too.", "What a shell has below the lowest energy that is counted, as in the 2s bands of N, O and F, is left out, so its count can be short.", "In our tests against measurement (in arXiv:1505.05245 and arXiv:2007.11150), r²SCAN put the d states of Zn and Cd 1.6 to 3.2 eV too high.", "Energies are from the valence-band top, and states are counted down to −12 eV, or −17 for Cd 4d. A shell may have gaps between its marks, so its centre is a mean and needn't be a level. Weight in a distant band can pull a mark far out, and the centre too.", "The shares of the highest filled and the lowest empty state are means over any states that are degenerate with them. Those within 0.3 eV can differ, since a flatter band nearby can outweigh that state.", "The rest of the states lies in shells that aren't named, such as most elements' outer s, or in no orbital, as between the atoms. Most metals' empty p shells aren't projected on, so their neighbours' counts and shares take in part of that weight.", "The remaining notes are on the crystal's structure and ground state.", "A non-collinear magnetic order, of which none was calculated, may be lower.", "r²SCAN can choose the wrong magnetic order, or give one to a crystal that really has none."], "caution": "The crystal's structure or ground state is in some doubt; see the notes after the results.", "values": {"filled_shells": {"Ag 4d": {"electrons_per_atom": 9.7, "centre_eV": -2.97, "lower_mark_eV": -4.4, "upper_mark_eV": -1.3}, "Cd 4d": {"electrons_per_atom": 9.9, "centre_eV": -6.97, "lower_mark_eV": -7.5, "upper_mark_eV": -4.8}, "Ru 4d": {"electrons_per_atom": 5.5, "centre_eV": -4.24, "lower_mark_eV": -6.8, "upper_mark_eV": -0.8}, "O 2p": {"electrons_per_atom": 5.1, "centre_eV": -3.22, "lower_mark_eV": -6.4, "upper_mark_eV": -0.7}}, "shares_within_0.3_eV_of_the_valence_band_top_percent": {"O 2p": 46, "Ag 4d": 34, "Ru 4d": 6, "Cd 4d": 2, "the rest": 11}, "shares_within_0.3_eV_of_the_conduction_band_bottom_percent": {"Ru 4d": 62, "O 2p": 21, "Ag 4d": 2, "the rest": 15}, "shares_of_the_highest_filled_state_percent": {"O 2p": 46, "Ag 4d": 33, "Ru 4d": 9, "Cd 4d": 3, "the rest": 10}, "shares_of_the_lowest_empty_state_percent": {"Ru 4d": 60, "O 2p": 14, "Ag 4d": 3, "the rest": 23}}, "structure": {"cell": {"a": 5.681, "b": 9.861, "c": 6.569, "beta": 107.57}, "sites": [["Ag", "2a", 0, 0, 0], ["Ag", "4g", 0, 0.3504, 0], ["Cd", "4h", 0, 0.1666, 0.5], ["Ru", "2d", 0, 0.5, 0.5], ["O", "4i", 0.151, 0, 0.3285], ["O", "8j", 0.084, 0.3553, 0.3292]], "relaxed_in": "r²SCAN", "starting_structure": "a calculated one from the Alexandria database"}, "ground_state": {"method": "r²SCAN", "program": "our DFT code", "energy_above_hull_meV_per_atom": 0, "magnetic_order": "antiferromagnetic"}, "notes_on_the_results": {"notes": ["The remaining notes are on the crystal's structure and ground state.", "Without a U, the gap in r²SCAN of a compound with moments on an open d shell can be several times too narrow.", "The ground state leaves out spin–orbit coupling, which is strong on Ru, and can change or remove the moments, and with them the order and any gap."]}, "run_times": {"this_property": ["Our DFT code, r²SCAN single point with density of states (24 atoms, 80 k-points, 490-point k-mesh for the density of states, spin-polarised): 4.0 min on 16 vCPUs (Intel Xeon)."]}}